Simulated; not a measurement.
{"formula": "BiOCl", "space_group": "P4/nmm", "property": "the optical frequencies, with the atoms that move in each", "method": {"name": "lattice dynamics at Γ, starting from the crystal as relaxed in rev-vdW-DF2", "program": "VASP 6.6.1", "run_in": "rev-vdW-DF2", "as_run": ["VASP calculated the vibrations at Γ from displacements in rev-vdW-DF2, for the relaxed crystal."], "in_general": "The harmonic frequencies at the zone centre of the primitive cell are calculated in the ground state's own method and magnetic order, for a metal or an insulator. They leave out the longitudinal shift, anharmonicity and the rest of the zone, so they can't show that a crystal is stable. Against 15 or more crystals' measurements, r²SCAN's and HSE06's highest frequency was typically 2 or 3% off, more if soft. Our DFT code gives the force constants, or VASP the forces on displaced atoms, from which our own scripts take them. The scripts impose the crystal's symmetry and the acoustic sum rule, and find the modes."}, "notes": ["VASP calculated the vibrations at Γ from displacements in rev-vdW-DF2, for the relaxed crystal."], "structure": {"origin_choice": 2, "cell": {"a": 3.914, "c": 7.389}, "sites": [["Bi", "2c", 0.25, 0.25, 0.1717], ["O", "2a", 0.75, 0.25, 0], ["Cl", "2c", 0.25, 0.25, 0.6475]], "relaxed_in": "rev-vdW-DF2", "starting_structure": "a measured one from the Crystallography Open Database"}, "values": {"lowest_optical_vibration_at_Γ_in_cm⁻¹": 69, "highest_vibration_at_Γ_without_the_longitudinal_shift_in_cm⁻¹": 463}, "notes_on_the_results": {"notes": ["Optical vibrations at Γ in cm⁻¹, each with the element that has the largest share of its kinetic energy: 69 (×2, 100% Bi), 88 (×2, 80% Cl), 128 (84% Cl), 143 (78% Bi), 146 (×2, 100% Cl), 194 (78% Cl), 285 (×2, 91% O), 386 (100% O), 437 (×2, 100% O), 463 (93% O). In a polar crystal these are the transverse frequencies.", "Each element's frequency in cm⁻¹, if one of its atoms moved in every primitive cell, all in step, with the other atoms held, as a root mean square over sites and directions: Bi 93, O 383 and Cl 140. That leaves out the forces between an atom and its own copies, the nearest 3.9 Å away, so an atom that moved alone could be far faster. The root mean square of all the frequencies at Γ, with the three acoustic ones as zero, is 241 cm⁻¹."]}, "run_times": {"this_calculation": ["VASP, rev-vdW-DF2 forces in one displaced cell for Γ phonons, 8 runs (6 atoms, 128 k-points): 50 to 94 s each on 16 vCPUs, summing to 9.7 min."]}}